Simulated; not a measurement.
{"formula": "AuInS", "space_group": "P2_1/c", "property": "point defect", "of": {"defect": "F on S's site"}, "method": {"name": "HSE06 supercell at one k-point, with the atoms held where r²SCAN left them after a search in PBEsol, and corrected for its size", "program": "VASP 6.6.1, with our DFT code for the band gap and the permittivities, and pydefect 0.10.1 for the correction"}, "notes": ["Charges from +1 to −1 were calculated, in a supercell of 48 atoms whose images lie 9.9 Å apart. There, at one mean-value k-point, away from Γ, VASP relaxed eleven defect structures with PBEsol, and then, with r²SCAN, the best at each charge that the defect held. A relaxation stops, often at its first step in the second functional, once it is predicted to gain under 4 meV more in the first or 8 meV in the second, and that gain is counted. One that runs out of steps may have up to 50 meV left. The size correction (after Kumagai and Oba) uses a static permittivity of 12 to 25 by axis.", "VASP then ran HSE06 on four of the defect's structures and on the perfect cell, with the atoms held. Those are the states that were stable in r²SCAN or might become so, and the hybrid hasn't tested any other charge. The valence-band top is the perfect cell's highest level, moved by r²SCAN's step from its k-point to the true top, and the gap of 1.4 eV is HSE06's by our DFT code. These values leave out spin–orbit coupling, which hardly changes the ground state's gap.", "Only the nearest neighbours are listed, so longer bonds may be left out.", "A shallow level's depth isn't the hybrid's own, since the model takes its mass and permittivity from the study in r²SCAN.", "The remaining notes are on the crystal's structure and ground state.", "The gap in r²SCAN is typically 20 to 30% too narrow, by our tests."], "structure": {"cell": {"a": 6.608, "b": 6.419, "c": 7.206, "beta": 114.58}, "sites": [["Au", "4e", 0.2342, 0.2417, 0.2561], ["In", "4e", 0.3674, 0.6139, 0.1963], ["S", "4e", 0.1397, 0.6263, 0.8017]], "relaxed_in": "r²SCAN", "starting_structure": "a calculated one from the Alexandria database"}, "values": {"host_band_gap_eV": 1.39, "stable_charges": [1, 0], "transition_levels": [{"charges": "+1/0", "above_valence_band_eV": 1.37, "below_conduction_band_eV": 0.02, "kind": "shallow donor"}]}, "ground_state": {"method": "r²SCAN", "program": "our DFT code", "energy_above_hull_meV_per_atom": 42, "magnetic_order": "none"}, "notes_on_the_results": {"notes": ["As the Fermi level rises through the gap, the defect's charge goes from +1 to 0. (+1/0) is shallow: no deeper state of its electron was found, and a hydrogen-like model with a calculated band mass of 0.41 free-electron masses binds it by roughly 0.018 eV. No negative state was found to be stable in the gap (though the crossing (+1/−1) lies only 0.02 eV inside the conduction band).", "Counting from the valence-band top, the study from r²SCAN's energies, in the same gap, has (+1/0) shallow, about 0.018 eV from the conduction-band bottom by a hydrogen-like model.", "At a charge of +1, it has 2 In at 2.20 to 2.23 Å, where S had 2 Au at 2.49 Å and 2 In at 2.56 to 2.61 Å (of which 2 Au are now 2.80 to 3.01 Å away), and lies 0.5 Å off the site."], "on_the_method": {"known_error": "Twenty donors' levels were 0.13 eV from measured ones on average, but the eight deeper than 0.1 eV were 0.3 off and the worst 1.2."}}, "run_times": {"this_property": ["Our DFT code, r²SCAN single point (12 atoms, 36 k-points): 12 s on 4 vCPUs (Intel Xeon).", "Our DFT code, HSE06 single point with band energies (12 atoms, 64 k-points, bands at 7 k-points): 3.3 min on 16 vCPUs (AMD EPYC).", "Our DFT code, r²SCAN single point with band energies (12 atoms, 80 k-points, bands at 4 k-points): 20 s on 4 vCPUs (Intel Xeon).", "Our DFT code, r²SCAN DFPT Γ-point phonons, permittivity and Born charges with their ground state (12 atoms, 90 k-points, 7×7×7 k-mesh for the density and further k-points of its own for the field's response): 2.1 min on 16 vCPUs (AMD EPYC).", "pydefect, finite-size charge corrections, 13 runs: 1 to 2 s each on 4 vCPUs, summing to 25 s.", "Its runs, timed or not, include those on the perfect crystal, and the semilocal search for the defect's structures."]}}